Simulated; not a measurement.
{"formula": "RhPSe", "space_group": "P2_13", "property": "point defect", "of": {"defect": "interstitial H"}, "method": {"name": "HSE06 supercell at one k-point, with the atoms held where r²SCAN left them after a search in PBEsol, and corrected for its size", "program": "VASP 6.6.1, with our DFT code for the band gap and the permittivities, our DFT code for the step to the valence-band top, and pydefect 0.10.1 for the correction", "known_error": "Hydrogen's levels were 0.09 eV from measured ones on average in eight semiconductors. Any check of this hybrid's levels against measurement, here or in the notes, used r²SCAN's step from the supercell's highest filled level to the valence-band top. None was repeated with the hybrid's own step, which is used here. That step is calculated in our DFT code, and is taken to be the same in VASP."}, "notes": ["Only its likeliest places were calculated, so a lower one may have been missed. Only the nearest neighbours are listed, so longer bonds may be left out.", "The remaining notes are on the crystal's structure and ground state.", "A real form can lie above another if it is made at high pressure or temperature. DFT can also misrank two forms, as r²SCAN puts rutile above anatase, and hcp Co above bcc.", "The gap in r²SCAN is typically 20 to 30% too narrow, by our tests."], "values": {"host_band_gap_eV": 1.85, "stable_charges": [1, -1], "transition_levels": [{"charges": "+1/-1", "above_valence_band_eV": 1.19, "below_conduction_band_eV": 0.66}]}, "structure": {"cell": {"a": 5.826}, "sites": [["Rh", "4a", 0.0138, 0.0138, 0.0138], ["P", "4a", 0.6135, 0.6135, 0.6135], ["Se", "4a", 0.3847, 0.3847, 0.3847]], "relaxed_in": "r²SCAN", "starting_structure": "a calculated one from the Materials Project"}, "ground_state": {"method": "r²SCAN", "program": "our DFT code", "energy_above_hull_meV_per_atom": 20, "magnetic_order": "none"}, "notes_on_the_results": {"notes": ["Charges from +1 to −1 were calculated, in a supercell of 48 atoms whose images lie 10.1 Å apart. There, at one mean-value k-point, away from Γ, VASP relaxed 13 defect structures with PBEsol, and then, with r²SCAN, the best at each charge that the defect held. A relaxation stops, often at its first step in the second functional, once it is predicted to gain under 4 meV more in the first or 8 meV in the second, and that gain is counted. One that runs out of steps may have up to 50 meV left. The size correction (after Kumagai and Oba) uses a static permittivity of 20.", "VASP then ran HSE06 on three of the defect's structures and on the perfect cell, with the atoms held. Those are the states that were stable in r²SCAN or might become so, and the hybrid hasn't tested any other charge. The valence-band top is the perfect cell's highest level, moved by HSE06's own step from its k-point to the true top, and the gap of 1.8 eV is HSE06's by our DFT code. The step from the perfect cell's highest filled level to the valence-band top is 0.36 eV, by two HSE06 runs in our DFT code on r²SCAN's structures: the perfect supercell at its one k-point, and the crystal's own cell on a k-mesh. Having only one k-point shifts that level, usually downwards through the exact exchange, and counting the step from it cancels that error.", "As the Fermi level rises through the gap, the defect's charge goes from +1 to −1. (+1/−1) lies 1.19 eV above the valence-band top and 0.66 eV below the conduction-band bottom. It takes more than one electron at once (negative U), and there the charge 0 lies 0.64 eV higher by a hydrogen-like estimate.", "Counting from the valence-band top, the study from r²SCAN's energies, in the same gap, has (+1/−1) at 1.25 eV.", "At a charge of +1, it has 1 Rh at 1.56 Å and 1 P at 1.69 Å. At a charge of −1, it has 1 P at 1.41 Å.", "The remaining notes are on the crystal's structure and ground state.", "The crystal lies 20 meV per atom above another structure of this formula, one from Alexandria in space group Pca2_1."]}, "run_times": {"this_property": ["Our DFT code, r²SCAN single point (12 atoms, 54 k-points): 7 s on 4 vCPUs (AMD EPYC).", "Our DFT code, HSE06 single point with band energies (12 atoms, 5×5×5 k-mesh, bands at 3 k-points): 1.7 min on 16 vCPUs (AMD EPYC).", "Our DFT code, r²SCAN single point with band energies (12 atoms, 5×5×5 k-mesh, bands at 4 k-points): 11 s on 4 vCPUs (AMD EPYC).", "Our DFT code, r²SCAN DFPT Γ-point phonons, permittivity and Born charges with their ground state (12 atoms, 5×5×5 k-mesh, further k-points of its own for the field's response): 39 s on 16 vCPUs (AMD EPYC).", "pydefect, finite-size charge corrections, 15 runs: 2 s each on 4 vCPUs, summing to 30 s.", "Our DFT code, HSE06 single point of the perfect supercell for the step to the valence-band top (48 atoms, 1 k-point): 7 s on 16 vCPUs (Intel Xeon).", "Our DFT code, HSE06 single point with band edges for the step to the valence-band top (12 atoms, 125 k-points): 13 s on 16 vCPUs (Intel Xeon).", "Its runs, timed or not, include those on the perfect crystal, and the semilocal search for the defect's structures."]}}